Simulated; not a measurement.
{"formula": "Cu2MgSiSe3S", "space_group": "Cm", "property": "point defect", "of": {"defect": "Se vacancy", "site": ["Se", "2a", 0.6395, 0, 0.2252]}, "method": {"name": "r²SCAN supercell at one k-point, searched from several starting structures in PBEsol, corrected for its size, and set against HSE06's band edges", "program": "VASP 6.6.1, with our DFT code for the band edges and the permittivity, and pydefect 0.10.1 for the correction", "known_error": "Seven anion vacancies' levels were 0.6 eV from measured ones on average; formation energies were 0.5 eV off for Schottky and Frenkel pairs, nearly all in halides, and a like calculation of neutral oxygen vacancies was 0.8 eV off."}, "notes": ["The remaining notes are on the crystal's structure and ground state.", "r²SCAN puts Cu's and Ag's filled d levels too high, so such a compound's gap is typically 0.6 to 1.1 eV too narrow, and can close."], "caution": "Some of these results are doubtful; see the notes after them.", "values": {"host_band_gap_eV": 2.22, "stable_charges": [2, 0, -1, -2], "transition_levels": [{"charges": "+2/0", "above_valence_band_eV": 0.49, "below_conduction_band_eV": 1.72}, {"charges": "0/-1", "above_valence_band_eV": 1.62, "below_conduction_band_eV": 0.6}, {"charges": "-1/-2", "above_valence_band_eV": 1.89, "below_conduction_band_eV": 0.32}], "formation_energy_with_fermi_level_at_valence_band_top_eV": {"+2": 1.44, "+1": 2.18, "0": 2.42, "-1": 4.04, "-2": 5.93}, "formation_energy_with_fermi_level_in_mid_gap_eV": 2.42, "growth_for_these_energies": {"favours_the_defect": "most", "chemical_potentials_from_elements_at_0_K_eV": {"Se": -0.62}, "in_equilibrium_with": ["the phases into which the crystal would decompose, in its place", "elemental Cu", "solid Cu₃SiSe₄ from OQMD", "solid Cu₄Si from our own calculations"]}, "opposite_growth": {"chemical_potentials_from_elements_at_0_K_eV": {"Se": -0.59}, "in_equilibrium_with": ["the phases into which the crystal would decompose, in its place", "elemental Cu", "solid Cu₃SiSe₄ from OQMD", "solid Mg₂SiSe₄ from the Materials Project", "solid MgSe from the Materials Project"], "adds_to_formation_energy_eV": 0.03}, "unpaired_electrons": {"+2": 0, "0": 0, "-1": 1, "-2": 0}, "capture_of_a_carrier": {"charge_before": 2, "captures": "electron", "zero_phonon_line_eV": 1.48, "relaxation_energy_eV": 0.56, "mean_phonon_energy_meV": 24, "huang_rhys_factor": 23.0, "classical_barrier_to_nonradiative_capture_eV": 0.38, "emission_peak_if_radiative_eV": 0.92, "emission_width_at_300_K_eV": 0.41}}, "structure": {"cell": {"a": 7.922, "b": 7.937, "c": 6.629, "beta": 126.18}, "sites": [["Cu", "4b", 0, 0.2359, 0], ["Mg", "2a", 0.4812, 0, 0.4739], ["Si", "2a", 0.9988, 0, 0.4828], ["Se", "2a", 0.6395, 0, 0.2252], ["Se", "4b", 0.1235, 0.2298, 0.7423], ["S", "2a", 0.0955, 0, 0.2384]], "relaxed_in": "r²SCAN", "starting_structure": "a calculated one from the Open Quantum Materials Database"}, "ground_state": {"method": "r²SCAN", "program": "our DFT code", "energy_above_hull_meV_per_atom": 20, "magnetic_order": "none"}, "notes_on_the_results": {"notes": ["Charges from +2 to −2 were calculated, in a supercell of 48 atoms whose images lie 10.3 Å apart. There, at one mean-value k-point, away from Γ, VASP relaxed 17 defect structures with PBEsol, and then, with r²SCAN, the best at each charge that the defect held. A relaxation stops, often at its first step in the second functional, once it is predicted to gain under 4 meV more in the first or 8 meV in the second, and that gain is counted. One that runs out of steps may have up to 50 meV left. The size correction (after Kumagai and Oba) uses a static permittivity of 8.8 to 9.1 by axis. Of two sites it is on the one that is lowest at a charge of +2, by 0.12 eV in PBEsol. Its other charges were started only there, and on another site its levels may differ.", "Aligned by the mean electrostatic potential, HSE06's valence-band top lies 0.67 eV below r²SCAN's, and its conduction-band bottom 0.09 eV above r²SCAN's, whose gap is 1.46 eV with the supercell's settings. Unless it is said below, a deep level stays put while those edges move, so its depth changes by that edge's shift.", "The level (+2/0) takes more than one electron at once (negative U), and there the charge +1 lies 0.25 eV higher.", "At a charge of +2, one Mg atom nearby moves 1.3 Å away from the site, and then has 1 S at 2.43 Å, 2 Se at 2.54 Å and 1 Cu at 2.96 Å. At a charge of 0, one Cu atom nearby moves 1.0 Å towards the site, and then has 1 Si at 2.43 Å, 1 S at 2.46 Å, 2 Se at 2.63 to 2.81 Å and 1 Mg at 3.13 Å, while one other Cu atom moves 0.6 Å away from the site. At a charge of −1, with one unpaired electron and 54% of the atoms' spin on two Cu and one Si, one Cu atom nearby moves 1.9 Å, into the empty site, and then has 1 Si at 2.31 Å, 1 Cu at 2.47 Å and 1 Mg at 2.66 Å. At a charge of −2, one Cu atom nearby moves 2.2 Å, into the empty site, and then has 1 Si at 2.23 Å, 1 Cu at 2.34 Å and 1 Mg at 2.55 Å.", "These energies put the crystal 20 meV per atom above its competing phases of other formulas, which is within the functional's error, so it is taken as level with them, which narrows the chemical potentials' range or fixes them.", "At a charge of +2 the defect can capture an electron from the conduction-band bottom, which frees 1.48 eV. The atoms then move, by 3.0 amu^½ Å in mass-weighted distance, and give 0.56 eV to phonons, so the emission peaks at 0.92 eV. Of that relaxation, 0.08 eV is the correction for the cell's size, mostly for the ions' polarisation beyond it. The motion and its forces are only those within the cell. By the forces that set off that motion, the phonons' mean energy is 24 meV, and so the Huang–Rhys factor is 23. That makes the band 0.27 eV wide at half its height in the cold, and 0.41 eV at 300 K. The two states' parabolas cross 0.38 eV up, which is the classical barrier to capture without light. Any error in HSE06's gap passes into these energies. This capture is at the level (+2/+1), 0.74 eV above the valence-band top and 1.48 eV below the conduction-band bottom. That isn't among the levels above, since the state at a charge of +1 misses being stable by 0.25 eV where it comes nearest. In that state, with one unpaired electron and 42% of the atoms' spin on one Si and one Cu, one Mg atom nearby moves 1.4 Å away from the site, and then has 1 S at 2.44 Å, 3 Se at 2.55 to 3.11 Å and 2 Cu at 2.93 Å. Stiff modes rule the phonons' mean energy, so the Huang–Rhys factor is a lower bound. In our tests in GaN, this method's emission peaks were 0.15 to 0.9 eV too low.", "The level (+2/0) lies inside r²SCAN's own valence band, and would leave the gap if it moved with that edge to HSE06's. At a charge of −1 and −2 it has in effect become Cu on Se's site beside a vacancy of Cu. No barrier to that change was calculated, so a plain vacancy may persist, with other levels. Only the nearest neighbours are listed, so longer bonds may be left out."]}, "run_times": {"this_property": ["Our DFT code, r²SCAN single point (8 atoms, 60 k-points): 13 s on 4 vCPUs (AMD EPYC).", "Our DFT code, HSE06 single point with band energies (8 atoms, 100 k-points, bands at 3 k-points): 94 s on 16 vCPUs (AMD EPYC).", "Our DFT code, r²SCAN single point with band energies (8 atoms, 5×5×5 k-mesh, bands at 4 k-points): 16 s on 4 vCPUs (AMD EPYC).", "Our DFT code, r²SCAN DFPT Γ-point phonons, permittivity and Born charges with their ground state (8 atoms, 128 k-points, further k-points of its own for the field's response): 67 s on 16 vCPUs (AMD EPYC).", "pydefect, finite-size charge corrections, 18 runs: 2 s each on 4 vCPUs, summing to 36 s.", "Its runs, timed or not, include those on the perfect crystal, and any on an element, but not those behind its hull of competing phases."]}}